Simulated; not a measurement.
{"formula": "Rb4NpF10", "space_group": "I4/m", "property": "electric field gradients and quadrupole couplings", "method": {"name": "r²SCAN+U (U = 1 eV on Np)", "program": "dft", "known_error": "In our tests on 74 crystals, none a known magnet or with a U, 83 quadrupole couplings lay typically 10% from the measured ones, but small ones can be far off, and in four salts with nearly degenerate d orbitals Fe's Mössbauer splittings were mostly 1.6 to 3 times too large."}, "notes": ["The gradients are for atoms at rest. Vzz is the tensor's principal value of largest size. A coupling is the size of eQVzz/h, for the isotope's tabulated quadrupole moment Q (Stone, IAEA, INDC(NDS)-0833, 2021). A site's number counts its element's sites in the structure's order.", "Spin–orbit coupling is left out, which can move the gradients at and beside Np. In our tests it moved some heavy elements' by next to nothing, and Bi's in Bi₂Se₃ by over half.", "The remaining notes are on the crystal's structure and ground state.", "The ground state's moments on neptunium are the spins alone, without the orbital moments that spin–orbit coupling brings. The real moments on neptunium, and their order, may be quite different, or they may vanish.", "r²SCAN+U can choose the wrong magnetic order, or give one to a crystal that really has none."], "caution": "Some of these results are doubtful; see the notes after them.", "structure": {"cell": {"a": 9.87, "c": 6.179}, "sites": [["Rb", "8h", 0.1979, 0.3999, 0], ["Np", "2a", 0, 0, 0], ["F", "4d", 0, 0.5, 0.25], ["F", "16i", 0.0829, 0.1568, 0.2003]], "relaxed_in": "r²SCAN+U (U = 1 eV on Np)", "starting_structure": "a calculated one from the Alexandria database"}, "values": {"sites": {"Rb": {"Vzz_1e21_V_per_m2": 3.97, "asymmetry": 0.93, "Vzz_axis": "at right angles to c", "isotope": "87Rb", "quadrupole_coupling_size_MHz": 12.8, "highest_NQR_line_MHz": 7.27}, "Np": {"Vzz_1e21_V_per_m2": null}, "F1": {"Vzz_1e21_V_per_m2": 8.65, "asymmetry": 0.0}, "F2": {"Vzz_1e21_V_per_m2": 8.79, "asymmetry": 0.19}}}, "ground_state": {"method": "r²SCAN+U", "program": "dft", "energy_above_hull_meV_per_atom": 27, "magnetic_order": "ferromagnetic", "kind_of_order_is_decided_in_this_method": false}, "notes_on_the_results": {"notes": ["In 10²¹ V/m², Vzz comes out as −12.1 (asymmetry 0.63) at Np. That isn't given as a value, since the f shell may be partly filled, and this calculation can't be relied on for which of its orbitals are filled.", "At F1 and F2, a coarser mesh of k-points may change the gradient by up to a quarter, or by 0.04 × 10²¹ V/m² where it is small.", "The gradients are those of the magnetic state, whose order, uneven filling of the orbitals or slight distortion can give a site a gradient or an asymmetry that the structure's symmetry forbids. Where it makes a site's atoms differ, the largest is given. Vzz runs from −12.1 to −11.2 at Np. An NQR line leaves out the hyperfine field of that order, which would split it.", "Where the asymmetry is near 1, Vzz's sign and axis say little.", "The remaining notes are on the crystal's structure and ground state.", "The magnetic order is undecided, since the lowest states are too close to rank with confidence.", "The electrons with a U may settle in several states, and this is the lowest that a search found in this cell.", "The ground state's Fermi level lies less than 0.1 eV below a gap of about 0.7 eV, with 1 hole between them for every 15 atoms.", "The crystal comes out as a metal with its U, which suits insulators: a U favours moments, and an order of charges or orbitals that would open a gap can be missed."]}, "run_times": {"this_property": ["r²SCAN+U single point with electric field gradients, 2 runs (30 atoms, spin-polarised): 2.9 min (108 k-points) and 7.6 min (160 k-points) on 16 vCPUs (Intel Xeon)."]}}